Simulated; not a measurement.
{"formula": "FeGa2(PO4)3", "space_group": "C2", "property": "surface energy and band edges", "of": {"face": "(1 0 0)", "termination": "O, with half a plane of O at 1.17 Å, P (out of GaP) at 1.36 Å, Ga (out of GaP) at 1.73 Å, half a plane of O at 1.92 Å, O at 2.33 Å, O at 2.57 Å and O at 3.29 Å beneath it as cut"}, "method": {"name": "r²SCAN+U (U = 2.5 eV on Fe) on a slab", "program": "dft"}, "notes": ["The cut isn't flat, but goes round some atoms.", "The cut breaks 3.7 Fe–O (1.88 Å) and 3.7 Ga–O (1.83 Å) bonds per nm², for the two new faces together.", "With a U, the d or f electrons at a face may have several states, and no other was sought.", "The slab is bare and stoichiometric. A learned potential (PET-OMat) chose its cut and starting positions, from which r²SCAN+U relaxed it, with its middle held.", "The remaining notes are on the crystal's structure and ground state.", "In our tests on oxides, the gap in r²SCAN with a U missed measured ones by 0.5 eV on average, and was about as often too wide as too narrow.", "r²SCAN+U can choose the wrong magnetic order, or give one to a crystal that really has none."], "caution": "Some of these results are doubtful; see the notes after them.", "structure": {"cell": {"a": 8.647, "b": 4.902, "c": 11.158, "beta": 90.45}, "sites": [["Fe", "2a", 0, -0.0052, 0], ["Ga", "4c", 0.2304, 0.3174, 0.6643], ["P", "2b", 0, 0.0014, 0.5], ["P", "4c", 0.2273, 0.3177, 0.1705], ["O", "4c", 0.0491, 0.1829, 0.6058], ["O", "4c", 0.0701, 0.2051, 0.13], ["O", "4c", 0.1328, 0.816, 0.4596], ["O", "4c", 0.1599, 0.7906, 0.9345], ["O", "4c", 0.2081, 0.6635, 0.7203], ["O", "4c", 0.2055, 0.6178, 0.2061]], "relaxed_in": "r²SCAN+U (U = 2.5 eV on Fe)", "starting_structure": "a calculated one from the Materials Project", "slab": {"atoms": 108, "thickness_A": 13.0, "surface_cell": {"a": 4.9, "b": 22.32, "gamma": 90.0}}}, "values": {"surface_energy_J_per_m2": null, "ionisation_energy_eV": null, "electron_affinity_eV": null}, "ground_state": {"method": "r²SCAN+U", "program": "dft", "energy_above_hull_meV_per_atom": 6, "magnetic_order": "antiferromagnetic"}, "notes_on_the_results": {"notes": ["More than 3.5 Å below the face, neighbouring atoms move 1.2 Å against each other as the slab relaxes, so it may no longer be a piece of this crystal. So its figures are unreliable, and none is given as a value."], "on_the_method": {"known_error": "None applies, since it gives no value."}}, "run_times": {"this_property": ["The learned potential PET-OMat, first guess at the structure, which DFT may not use (36 atoms): 10 s on 4 vCPUs (AMD EPYC).", "The learned potential PET-OMat, screening and relaxations of candidate slabs, 10 runs: from 9 s (at most 96 atoms) to 13 min (at most 200 atoms, 10 faces) on 16 vCPUs, summing to 38 min.", "r²SCAN+U single point, 16 runs (spin-polarised): from 20 s (36 atoms, 30 k-points) to 9.2 min (216 atoms, 6 k-points, cell with vacuum) on 16 vCPUs (AMD EPYC), summing to 46 min.", "r²SCAN+U single point, 2 runs (spin-polarised, cell with vacuum): 15 min (288 atoms, 21 k-points) and 31 min (216 atoms, 24 k-points) on 32 vCPUs.", "r²SCAN+U relaxation in a fixed cell, 5 runs (spin-polarised, cell with vacuum): from 2.8 min (108 atoms, 4 k-points, 9 steps) to 9.1 min (108 atoms, 4 k-points, 23 steps) on 16 vCPUs (AMD EPYC), summing to 26 min.", "r²SCAN+U single point with band energies, 3 runs (spin-polarised): from 12 s (36 atoms, 15 k-points, bands at 1 k-point) to 10 min (180 atoms, 6 k-points, bands at 13 k-points, cell with vacuum) on 16 vCPUs (AMD EPYC), summing to 20 min.", "HSE06 single point with band energies (36 atoms, 15 k-points, bands at 4 k-points, spin-polarised): 94 s on 16 vCPUs (AMD EPYC).", "HSE06 single point, 2 runs (108 atoms, spin-polarised, cell with vacuum): 12 min (3 k-points) and 17 min (4 k-points) on 16 vCPUs (AMD EPYC).", "Together these used 67 vCPU-hours.", "These runs were for 5 cuts of its faces together."]}}